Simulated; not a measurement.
{"conductor": "NiSi (MnP type)", "space_group": "Pnma", "boundary": "(111) twin boundary", "disorientation_deg": 83, "guest": "Si in place of Ni", "series": ["The resistance that guests add to the (111) twin boundary of NiSi (MnP type)", "The resistance that Si adds to conductors' grain boundaries"], "method": "Landauer transmission at zero bias between two semi-infinite perfect crystals, from plane-wave PAW DFT in our DFT code, in r²SCAN, PBEsol and LAK (the meta-GGA of Lebeda, Aschebrock and Kümmel), all on one structure. The junction's potential comes from a slab of 160 atoms, with about 15 Å or more of each crystal, k-points that span 38 Å or more, a Gaussian smearing of 0.1 eV and no search for lower electronic states. Each crystal's potential comes from a bulk run of its own. The plane waves fade out smoothly around 480 eV in r²SCAN, 360 eV in PBEsol and 570 eV in LAK. The conductance per area, G, is averaged over the electrons' energies at 300 K, with the atoms at rest, and is summed over 628 inequivalent k-points in r²SCAN, which the program refined. With G₁ and G₂ the perfect crystals' ballistic conductances, the specific resistance is 1/G − (1/G₁ + 1/G₂)/2, a formula that takes the arriving electrons' directions to be randomised. 1 fΩ m² is 10⁻¹⁵ Ω m². Those sizes and methods are of the cell with 2.63 guests per nm². The clean boundary has the same cutoffs, in its own repeat.", "structure_found_by": "The clean boundary is flat, ordered and at 0 K. 1,863 trials on interatomic potentials, ranked by the learned potential PET-MAD, proposed its forms, at the crystal's own composition. r²SCAN relaxed the best in a periodic bicrystal, whose boundaries are about 13 Å apart, and this is the lowest that ended soundly, or the simplest that ties with it. It was then set between two perfect crystals at r²SCAN's lattice, which were held at the offset of that bicrystal's grains, and r²SCAN relaxed the 20 Å between them again, in a slab with about 7 Å or more of each. At 0.88 guests per nm², a learned potential proposed the guest's sites, r²SCAN relaxed 7 of them, and the lowest sound one was taken. Each denser cell starts from that site in a smaller repeat, with no new search, so it needn't be the lowest form at its coverage, and whether it would form wasn't calculated. Every cell was relaxed as a bicrystal with guests at one of its two boundaries, whose grains could part and slide, and then between perfect crystals as the clean one was. The guests are an ordered array, and not a random one. The dilute guest had no moment over 0.1 μB, so no cell has spin.", "tests": "On 15 ordered grain boundaries in 11 conductors, 25 Å of each crystal in the slab changed the resistance by at most 0.5%. Relaxing a region about 10 Å thicker around each of those boundaries changed its resistance by at most 2%. As a second code, SIESTA with TBtrans repeated 200 of our smaller ordered boundaries in PBEsol, on the same structures and by the same formula. Of those, 95 had a guest, and 183 were drawn at random. It gave no result on 2 more. Our DFT code's whole resistance differed from SIESTA's by a median 1.3%, and by at most 20%. In seven null tests, in which the guest was the host's own atom in a shaken supercell, the resistance came within 1.5% of the clean boundary's, and our margin for a real change is twice that. Without the refined run, what the guests add in the main method moved by a median 0.2% of the clean boundary's resistance, and by at most 3%, in 51 cells of 19 cases. A null test at copper's coherent twin was then 3.6% off, so without that run the margin is 7% at a boundary that reflects under a tenth.", "lab_check": "We found no usable measurement of what a known amount of an impurity adds to a boundary's resistance. On elemental metals' clean boundaries this method missed its lab check, as in earlier studies, since real polycrystals resisted up to several times as much.", "the_dilute_site": {"about": "In r²SCAN, PBEsol and RPBE, on r²SCAN's structures, scaled to each method's lattice, at a fixed length and at 0 K. A negative energy favours the boundary over the guest's lowest such site in the bulk. In 20 tests, twice the area moved such an energy by about 0.04 eV on average (3 to 6% of the mean size), and by 0.2 eV at most. The lab check above isn't of these energies.", "sort": "in place of Ni", "distance_from_the_boundary's_plane_A": 0.65, "segregation_energy_eV": {"r²SCAN": -1.32, "PBEsol": -1.43, "RPBE": -1.17}}, "by_coverage": [{"guests_per_nm2": 0.88, "guests'_spacing_along_their_rows_and_between_those_A": [10.1, 11.3], "doubts": ["Some of these results are doubtful; see the notes after them."], "results": {"r²SCAN": {"specific_resistance_fOhm_m2": 1.52, "conductance_per_fOhm_m2": 0.3173, "perfect_crystal's_ballistic_conductance_per_fOhm_m2": 0.612, "percent_of_channels_reflected": 48.2, "program's_estimate_of_the_k_sum's_error_in_the_conductance_percent": 0.7}, "PBEsol": {"specific_resistance_fOhm_m2": 1.46, "conductance_per_fOhm_m2": 0.3261, "perfect_crystal's_ballistic_conductance_per_fOhm_m2": 0.621, "percent_of_channels_reflected": 47.5, "program's_estimate_of_the_k_sum's_error_in_the_conductance_percent": 0.7}, "LAK": {"specific_resistance_fOhm_m2": 1.57, "conductance_per_fOhm_m2": 0.3107, "perfect_crystal's_ballistic_conductance_per_fOhm_m2": 0.607, "percent_of_channels_reflected": 48.8, "program's_estimate_of_the_k_sum's_error_in_the_conductance_percent": 0.6}}, "clean_boundary's_specific_resistance_fOhm_m2": {"r²SCAN": 1.55, "PBEsol": 1.47, "LAK": 1.63}, "added_resistance_fOhm_m2": {"r²SCAN": -0.04, "PBEsol": -0.01, "LAK": -0.06}, "added_as_percent_of_the_clean": {"r²SCAN": -2, "PBEsol": -1, "LAK": -3}, "agreement": "The change is within our margin of 3% in some of the methods.", "in_r²SCAN": {"guest's_neighbours_within_1.25_times_its_shortest_bonds_A": {"Ni": [2.27, 2.32, 2.43], "Si": [2.5, 2.51, 2.52, 2.61]}, "widening_over_the_clean_boundary_A": 0.05, "grains'_slide_from_the_start_A": 0.03, "largest_change_in_a_distance_under_3.5_A_from_the_start_A": 0.04, "guest's_Bader_charge_e": "left out, as the program doubted its basins"}, "notes_on_the_results": {"doubts": ["In r²SCAN and PBEsol and LAK this cell or the clean one lacks the second, refined self-consistent run, so their difference is less sure."]}}, {"guests_per_nm2": 2.63, "guests'_spacing_along_their_rows_and_between_those_A": [6.1, 6.2], "doubts": ["Some of these results are doubtful; see the notes after them."], "results": {"r²SCAN": {"specific_resistance_fOhm_m2": 1.69, "conductance_per_fOhm_m2": 0.3012, "perfect_crystal's_ballistic_conductance_per_fOhm_m2": 0.612, "percent_of_channels_reflected": 50.8, "program's_estimate_of_the_k_sum's_error_in_the_conductance_percent": 0.7}, "PBEsol": {"specific_resistance_fOhm_m2": 1.63, "conductance_per_fOhm_m2": 0.3083, "perfect_crystal's_ballistic_conductance_per_fOhm_m2": 0.621, "percent_of_channels_reflected": 50.4, "program's_estimate_of_the_k_sum's_error_in_the_conductance_percent": 0.7}, "LAK": {"specific_resistance_fOhm_m2": 1.73, "conductance_per_fOhm_m2": 0.2963, "perfect_crystal's_ballistic_conductance_per_fOhm_m2": 0.607, "percent_of_channels_reflected": 51.2, "program's_estimate_of_the_k_sum's_error_in_the_conductance_percent": 0.7}}, "clean_boundary's_specific_resistance_fOhm_m2": {"r²SCAN": 1.55, "PBEsol": 1.47, "LAK": 1.63}, "added_resistance_fOhm_m2": {"r²SCAN": 0.13, "PBEsol": 0.16, "LAK": 0.1}, "added_as_percent_of_the_clean": {"r²SCAN": 9, "PBEsol": 11, "LAK": 6}, "agreement": "All 3 methods with a value have it raise the resistance, by 6% to 11%.", "in_r²SCAN": {"guest's_neighbours_within_1.25_times_its_shortest_bonds_A": {"Ni": [2.26, 2.32, 2.48], "Si": [2.48, 2.49, 2.54, 2.67]}, "widening_over_the_clean_boundary_A": 0.14, "grains'_slide_from_the_start_A": 0.13, "largest_change_in_a_distance_under_3.5_A_from_the_start_A": 0.18, "guest's_Bader_charge_e": 0.3}, "notes_on_the_results": {"doubts": ["In r²SCAN and PBEsol and LAK this cell or the clean one lacks the second, refined self-consistent run, so their difference is less sure."]}}], "the_boundary": {"about": "In r²SCAN, for the clean boundary in the periodic bicrystal. A bond joins unlike atoms within 2.94 Å. An atom is disturbed if its neighbours lie, as a root mean square, over a tenth of the shortest bond from their places in either grain.", "lattice_constants_A": [5.111, 3.345, 5.569], "energy_J_m2": 0.748, "excess_volume_A3_per_A2": 0.21, "repeat's_area_A2": 38.1, "the_boundary's_plane_is": "a mirror", "disturbed_atoms_per_nm2": 36.8, "net_bonds_missing_per_nm2": 10.5, "shortest_distances_A": {"bicrystal": {"Ni–Ni": 2.59, "Ni–Si": 2.23, "Si–Si": 2.27}, "bulk": {"Ni–Ni": 2.64, "Ni–Si": 2.26, "Si–Si": 2.65}}}, "structure_at_2.63_guests_per_nm2": {"guest's_place_among_the_atoms_between_counted_from_0": 30, "repeat_in_the_plane_A": [[6.1081, 0.0, 0.0], [-1.8314, 6.2326, 0.0]], "lower_crystal": {"fills_the_heights_below_A": 2.598, "vectors_A": [[6.1081, 0.0, 0.0], [-1.8314, 6.2326, 0.0], [-1.8314, 1.2567, 2.5006]], "atoms_A": [["Ni", -0.722, -0.024, 2.464], ["Ni", 0.435, 3.701, 3.676], ["Ni", 2.573, 3.721, 5.232], ["Ni", 1.416, -0.004, 4.02], ["Si", 0.01, 3.204, 1.378], ["Si", -0.297, 1.523, 4.235], ["Si", 1.841, 0.493, 6.318], ["Si", 2.148, 2.174, 3.461]]}, "atoms_between_A": [["Ni", 4.408, 2.458, 2.732], ["Si", 2.151, 2.162, 3.461], ["Ni", 0.442, 3.693, 3.676], ["Si", 1.843, 5.466, 3.819], ["Si", 4.288, 4.457, 3.865], ["Ni", 1.42, -0.009, 4.022], ["Si", -0.297, 1.514, 4.243], ["Ni", 3.555, 1.223, 4.972], ["Ni", 2.573, 3.716, 5.224], ["Si", 0.322, 3.421, 5.957], ["Ni", -1.394, 4.951, 6.146], ["Si", 1.844, 0.474, 6.324], ["Si", 2.466, 5.706, 6.408], ["Ni", 5.687, 1.245, 6.541], ["Si", 3.984, 2.784, 6.723], ["Ni", 1.725, 2.471, 7.46], ["Ni", 0.748, 4.949, 7.727], ["Si", 4.559, 4.684, 8.426], ["Ni", 2.818, 6.208, 8.778], ["Si", 0.012, 1.717, 8.83], ["Si", 2.45, 0.724, 8.875], ["Ni", 3.881, 2.513, 8.994], ["Si", 2.163, 4.007, 9.224], ["Ni", -0.111, 3.723, 9.949], ["Ni", -1.144, 6.188, 10.171], ["Si", 2.746, 5.926, 11.108], ["Si", 0.548, 1.949, 11.339], ["Si", 4.347, 3.216, 11.43], ["Ni", 2.073, 3.665, 11.463], ["Si", 0.3, 5.267, 11.614], ["Si", 2.826, 1.407, 12.174], ["Ni", 4.165, 5.055, 12.789], ["Ni", 5.061, 1.341, 12.797], ["Si", 0.365, 5.363, 13.91], ["Ni", 2.1, 3.824, 14.093], ["Si", 4.339, 3.164, 14.148], ["Si", 0.676, 2.072, 14.158], ["Ni", 2.949, 1.32, 14.426], ["Si", 2.846, 5.981, 14.507], ["Ni", 0.781, 0.101, 15.348], ["Ni", -0.077, 3.829, 15.574], ["Si", 2.202, 4.15, 16.318], ["Ni", 3.927, 2.632, 16.519], ["Si", 2.508, 0.862, 16.694], ["Si", 0.063, 1.857, 16.729], ["Ni", 4.754, 0.096, 16.833], ["Si", 4.642, 4.795, 17.092], ["Ni", 0.799, 5.089, 17.82], ["Ni", 1.778, 2.605, 18.087], ["Si", 4.035, 2.896, 18.808], ["Ni", -0.366, 1.367, 19.023], ["Si", 2.517, 5.83, 19.155], ["Si", 1.895, 0.607, 19.231], ["Ni", -1.34, 5.07, 19.379], ["Si", 0.372, 3.544, 19.585], ["Ni", 2.631, 3.838, 20.316], ["Ni", 3.612, 1.346, 20.581], ["Si", -0.241, 1.638, 21.313], ["Ni", 1.475, 0.112, 21.525], ["Si", 4.343, 4.577, 21.675], ["Si", 1.899, 5.585, 21.732], ["Ni", 0.493, 3.816, 21.868], ["Si", 2.207, 2.289, 22.086], ["Ni", 4.463, 2.581, 22.819]], "upper_crystal": {"fills_the_heights_above_A": 22.95, "vectors_A": [[-6.1081, 0.0, 0.0], [1.8314, -6.2326, 0.0], [1.8314, -1.2567, 2.5006]], "atoms_A": [["Ni", 2.631, 3.841, 20.316], ["Ni", 1.474, 0.116, 21.528], ["Ni", -0.665, 0.096, 23.084], ["Ni", 0.492, 3.821, 21.872], ["Si", 1.899, 0.613, 19.229], ["Si", 2.206, 2.294, 22.086], ["Si", 0.067, 3.324, 24.17], ["Si", -0.24, 1.643, 21.313]]}}, "run_times": ["r²SCAN relaxation between two leads, in our DFT code (110 atoms): 18 s on one H200.", "r²SCAN relaxation of a bicrystal and its third vector, in our DFT code, 4 runs (80 to 240 atoms): 52 to 190 s each on 32 vCPUs (AMD EPYC, AMD EPYC 9755, Intel Xeon).", "r²SCAN relaxation between two leads, in our DFT code, 2 runs (110 to 330 atoms): 87 to 1,190 s each on 32 vCPUs (AMD EPYC, AMD EPYC 9755).", "r²SCAN transmission in our DFT code (480 atoms): 579 s on one H100.", "PBEsol transmission in our DFT code (480 atoms): 419 s on one H100.", "LAK transmission in our DFT code (480 atoms): 1,055 s on one H100.", "r²SCAN transmission in our DFT code, 2 runs (160 atoms): 1,984 to 2,785 s each on 32 vCPUs (AMD EPYC 9755).", "PBEsol transmission in our DFT code, 2 runs (160 atoms): 1,133 to 1,341 s each on 32 vCPUs (Intel Xeon).", "LAK transmission in our DFT code, 2 runs (160 atoms): 3,006 to 3,150 s each on 32 vCPUs (AMD EPYC 9755)."]}